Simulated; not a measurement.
{"formula": "C8H10N4NiO6", "space_group": "P2_1/c", "property": "orbital make-up of the electronic states", "method": {"name": "r²SCAN+rVV10, with Löwdin's projections of the states", "program": "our DFT code", "known_error": "In our tests on 61 crystals, our DFT code and VASP agreed within 0.05 eV on a centre and 1 point on a share nine times in ten, but another choice of orbitals often changes a share by 10 to 60% of itself, and typically moves a centre by 0.1 eV, or by 0.3 for an early metal's d and 0.7 for a metal's p."}, "notes": ["Our DFT code projects the states on free atoms' orbitals, made orthogonal by Löwdin's method, and our own script averages over energy, so counts and shares are approximate.", "A shell's centre is the mean energy of the middle 80% of its filled states, over all its element's atoms, and its marks are the means around their 10% and 90% points. Its count includes its share of the bonds, so a formally empty shell has one too.", "Energies are from the valence-band top, and states are counted down to −12 eV. A shell may have gaps between its marks, so its centre is a mean and needn't be a level. Weight in a distant band can pull a mark far out, and the centre too.", "The shares of the highest filled and the lowest empty state are means over any states that are degenerate with them. Those within 0.3 eV can differ, since a flatter band nearby can outweigh that state.", "The rest of the states lies in shells that aren't named, such as most elements' outer s, or in no orbital, as between the atoms. Most metals' empty p shells aren't projected on, so their neighbours' counts and shares take in part of that weight.", "The remaining notes are on the crystal's structure and ground state.", "Without a U, the gap in r²SCAN+rVV10 of a compound with moments on an open d shell can be several times too narrow.", "r²SCAN+rVV10 can choose the wrong magnetic order, or give one to a crystal that really has none."], "caution": "Some of these results are doubtful; see the notes after them.", "structure": {"cell": {"a": 5.031, "b": 11.209, "c": 9.095, "beta": 99.14}, "sites": [["Ni", "2a", 0, 0, 0], ["C", "4e", 0.014, 0.2423, 0.9101], ["C", "4e", 0.0689, 0.6383, 0.086], ["C", "4e", 0.2147, 0.1822, 0.833], ["C", "4e", 0.2485, 0.638, 0.9861], ["O", "4e", 0.2482, 0.071, 0.8616], ["O", "4e", 0.2885, 0.0256, 0.1863], ["O", "4e", 0.3411, 0.2402, 0.7495], ["N", "4e", 0.1094, 0.675, 0.4992], ["N", "4e", 0.2667, 0.7508, 0.9378], ["H", "4e", 0.0091, 0.5637, 0.1477], ["H", "4e", 0.3107, 0.1105, 0.214], ["H", "4e", 0.3595, 0.568, 0.9417], ["H", "4e", 0.3812, 0.7238, 0.3605], ["H", "4e", 0.4658, 0.5079, 0.6741]], "relaxed_in": "r²SCAN+rVV10", "starting_structure": "a measured one from the Crystallography Open Database"}, "values": {"filled_shells": {"Ni 3d": {"electrons_per_atom": 8.3, "centre_eV": -1.15, "lower_mark_eV": -4.2, "upper_mark_eV": -0.1}, "C 2p": {"electrons_per_atom": 2.6, "centre_eV": -5.36, "lower_mark_eV": -10.4, "upper_mark_eV": -1.2}, "O 2p": {"electrons_per_atom": 4.8, "centre_eV": -3.91, "lower_mark_eV": -8.0, "upper_mark_eV": -1.3}, "N 2p": {"electrons_per_atom": 3.4, "centre_eV": -5.68, "lower_mark_eV": -10.5, "upper_mark_eV": -1.3}, "H 1s": {"electrons_per_atom": 0.5, "centre_eV": -7.4, "lower_mark_eV": -10.5, "upper_mark_eV": -4.9}}, "shares_within_0.3_eV_of_the_valence_band_top_percent": {"Ni 3d": 63, "O 2p": 22, "N 2p": 6, "C 2p": 5, "the rest": 4}, "shares_within_0.3_eV_of_the_conduction_band_bottom_percent": {"Ni 3d": 29, "C 2p": 27, "N 2p": 22, "O 2p": 17, "H 1s": 1, "the rest": 5}, "shares_of_the_highest_filled_state_percent": {"Ni 3d": 45, "O 2p": 25, "N 2p": 18, "C 2p": 2, "H 1s": 1, "the rest": 10}, "shares_of_the_lowest_empty_state_percent": {"C 2p": 42, "N 2p": 32, "O 2p": 20, "H 1s": 1, "the rest": 5}, "other_spins_edge_below_the_valence_band_top_eV": 0.05, "other_spins_edge_above_the_conduction_band_bottom_eV": 0.01, "top_and_bottom_have_opposite_spins": false}, "ground_state": {"method": "r²SCAN+rVV10", "program": "our DFT code", "energy_above_hull_meV_per_atom": 164, "magnetic_order": "ferromagnetic", "kind_of_order_is_decided_in_this_method": false}, "notes_on_the_results": {"notes": ["What a shell has below the lowest energy that is counted, as in the 2s bands of N, O and F, is left out, so its count can be short. That limit may run through a band here, so the marks and centres of C 2p, N 2p and H 1s may depend on it.", "The remaining notes are on the crystal's structure and ground state.", "The magnetic order is undecided, since the lowest states are too close to rank with confidence."]}, "run_times": {"this_property": ["Our DFT code, r²SCAN+rVV10 single point with density of states (58 atoms, 45 k-points, 385-point k-mesh for the density of states, spin-polarised): 4.0 min on 16 vCPUs (Intel Xeon)."]}}